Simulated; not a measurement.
{"formula": "La4O3Br4", "space_group": "Pmm2", "property": "spin–orbit splittings at the band edges", "method": {"name": "r²SCAN with spin–orbit coupling", "program": "dft", "known_error": "In our tests on 11 semiconductors with no atom heavier than tellurium, r²SCAN's split-off energies were typically 5% under the measured ones (in Carrier and Wei, arXiv:cond-mat/0403409), while its gaps are usually too narrow, and its spin splittings have had only one test against measurement (Sakano et al., arXiv:1205.3005)."}, "notes": ["The bands, and so the gap, were made self-consistent with spin–orbit coupling, with no atom moved.", "Coordinates of k are in the reciprocal axes of the conventional cell."], "values": {"r²SCAN_gap_without_the_coupling_eV": 0.74, "r²SCAN_gap_with_the_coupling_eV": 0.74, "valence_top_at": "zone-boundary point k = (0.5, 0, 0.5)", "conduction_bottom_at": "Γ", "valence_spin_splitting_meV": 0, "valence_spin_splitting_coefficient_α_eV_Å": "under 0.05", "conduction_spin_splitting_meV": 0, "conduction_spin_splitting_coefficient_α_eV_Å": "under 0.05"}, "structure": {"cell": {"a": 4.13, "b": 8.29, "c": 7.534}, "sites": [["La", "1a", 0, 0, 0], ["La", "1b", 0, 0.5, 0.0093], ["La", "2h", 0.5, 0.2457, 0.6776], ["O", "1c", 0.5, 0, 0.8408], ["O", "2g", 0, 0.2539, 0.8414], ["Br", "1a", 0, 0, 0.4781], ["Br", "1b", 0, 0.5, 0.4938], ["Br", "2h", 0.5, 0.2523, 0.198]], "relaxed_in": "r²SCAN", "starting_structure": "a calculated one from the Open Quantum Materials Database"}, "ground_state": {"method": "r²SCAN", "program": "dft", "energy_above_hull_meV_per_atom": 4, "magnetic_order": "none"}, "notes_on_the_results": {"notes": ["Without the coupling, neither edge is a threefold level that lies clear of the other bands, so no split-off energy is given.", "Spins at the valence edge: the band's two branches lie within 1 meV of each other. Near the zone-boundary point k = (0.5, 0, 0.5) they have no splitting that is linear in k, or one with a coefficient under 0.05 eV Å. The fit gives about 0.024, which is too small to be resolved here.", "Spins at the conduction edge: the band's two branches lie within 1 meV of each other. Near Γ they have no splitting that is linear in k, or one with a coefficient under 0.05 eV Å. The fit gives about 0.037, which is too small to be resolved here.", "The remaining notes are on the crystal's structure and ground state.", "At its size, the gap in r²SCAN is typically 20 to 40% too narrow, by our tests, and can be under half the real one."]}, "run_times": {"this_property": ["r²SCAN+SOC single point with band energies (11 atoms, 60 k-points, with a search for the band edges over many further k-points): 54 s on 16 vCPUs (AMD EPYC)."]}}